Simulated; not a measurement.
{"formula": "CaBi2O4", "space_group": "Cm", "property": "electric field gradients and quadrupole couplings", "method": {"name": "r²SCAN", "program": "dft", "known_error": "In our tests on 74 crystals, 83 quadrupole couplings of various elements lay typically 10% from the measured ones, and within 25% four times in five, though small ones can be far off."}, "notes": ["The gradients are for atoms at rest. Vzz is the tensor's principal value of largest size. A coupling is the size of eQVzz/h, for the isotope's tabulated quadrupole moment Q (Stone, IAEA, INDC(NDS)-0833, 2021, and for Bi arXiv:2503.19488). A site's number counts its element's sites in the structure's order. The gradients are calculated with harder PAW data than usual, which can change the gradients at elements other than Bi by about a tenth.", "Spin–orbit coupling is left out, which can move the gradients at and beside Bi. In our tests it moved some heavy elements' by next to nothing, and Bi's in Bi₂Se₃ by over half.", "The remaining notes are on the crystal's structure and ground state.", "With spin–orbit coupling a gap in r²SCAN is usually too narrow, so it needn't be nearer the real one than the gap without."], "caution": "Some of these results are doubtful; see the notes after them.", "values": {"sites": {"Ca1": {"Vzz_1e21_V_per_m2": -3.08, "asymmetry": 0.12, "isotope": "43Ca", "quadrupole_coupling_size_MHz": 3.04, "highest_NQR_line_MHz": 0.65}, "Ca2": {"Vzz_1e21_V_per_m2": -1.59, "asymmetry": 0.72, "isotope": "43Ca", "quadrupole_coupling_size_MHz": 1.57, "highest_NQR_line_MHz": 0.318}, "Ca3": {"Vzz_1e21_V_per_m2": -2.01, "asymmetry": 0.19, "isotope": "43Ca", "quadrupole_coupling_size_MHz": 1.98, "highest_NQR_line_MHz": 0.423}, "Ca4": {"Vzz_1e21_V_per_m2": 1.53, "asymmetry": 0.3, "isotope": "43Ca", "quadrupole_coupling_size_MHz": 1.51, "highest_NQR_line_MHz": 0.322}, "Ca5": {"Vzz_1e21_V_per_m2": -3.56, "asymmetry": 0.51, "isotope": "43Ca", "quadrupole_coupling_size_MHz": 3.51, "highest_NQR_line_MHz": 0.733}, "Ca6": {"Vzz_1e21_V_per_m2": 1.29, "asymmetry": 0.67, "isotope": "43Ca", "quadrupole_coupling_size_MHz": 1.27, "highest_NQR_line_MHz": 0.259}, "Bi1": {"Vzz_1e21_V_per_m2": -40.7, "asymmetry": 0.21, "Vzz_axis": "at 31° to its shortest bond (to O)", "isotope": "209Bi", "quadrupole_coupling_size_MHz": 415, "highest_NQR_line_MHz": 69.0}, "Bi2": {"Vzz_1e21_V_per_m2": -5.0, "asymmetry": 0.64, "Vzz_axis": "at 51° to its shortest bond (to O)", "isotope": "209Bi", "quadrupole_coupling_size_MHz": 51.0, "highest_NQR_line_MHz": 8.21}, "Bi3": {"Vzz_1e21_V_per_m2": 5.65, "asymmetry": 0.05, "Vzz_axis": "along a", "isotope": "209Bi", "quadrupole_coupling_size_MHz": 57.7, "highest_NQR_line_MHz": 9.61}, "Bi4": {"Vzz_1e21_V_per_m2": -41.4, "asymmetry": 0.45, "Vzz_axis": "at 46° to its shortest bond (to O)", "isotope": "209Bi", "quadrupole_coupling_size_MHz": 422, "highest_NQR_line_MHz": 69.1}, "Bi5": {"Vzz_1e21_V_per_m2": 16.2, "asymmetry": 0.72, "Vzz_axis": "along b", "isotope": "209Bi", "quadrupole_coupling_size_MHz": 165, "highest_NQR_line_MHz": 26.3}, "Bi6": {"Vzz_1e21_V_per_m2": 29.0, "asymmetry": 0.36, "Vzz_axis": "at 89° to its shortest bond (to O)", "isotope": "209Bi", "quadrupole_coupling_size_MHz": 296, "highest_NQR_line_MHz": 48.7}, "Bi7": {"Vzz_1e21_V_per_m2": -37.0, "asymmetry": 0.41, "Vzz_axis": "at 20° to its shortest bond (to O)", "isotope": "209Bi", "quadrupole_coupling_size_MHz": 378, "highest_NQR_line_MHz": 62.1}, "Bi8": {"Vzz_1e21_V_per_m2": -32.0, "asymmetry": 0.27, "Vzz_axis": "at 27° to its shortest bond (to O)", "isotope": "209Bi", "quadrupole_coupling_size_MHz": 327, "highest_NQR_line_MHz": 54.1}, "Bi9": {"Vzz_1e21_V_per_m2": 23.7, "asymmetry": 0.78, "Vzz_axis": "at 70° to its shortest bond (to O)", "isotope": "209Bi", "quadrupole_coupling_size_MHz": 242, "highest_NQR_line_MHz": 38.3}, "O1": {"Vzz_1e21_V_per_m2": -3.21, "asymmetry": 0.91, "isotope": "17O", "quadrupole_coupling_size_MHz": 1.99, "highest_NQR_line_MHz": 0.534}, "O2": {"Vzz_1e21_V_per_m2": -3.88, "asymmetry": 0.27, "isotope": "17O", "quadrupole_coupling_size_MHz": 2.4, "highest_NQR_line_MHz": 0.71}, "O3": {"Vzz_1e21_V_per_m2": -7.71, "asymmetry": 0.82, "isotope": "17O", "quadrupole_coupling_size_MHz": 4.77, "highest_NQR_line_MHz": 1.3}, "O4": {"Vzz_1e21_V_per_m2": -3.55, "asymmetry": 0.31, "isotope": "17O", "quadrupole_coupling_size_MHz": 2.2, "highest_NQR_line_MHz": 0.647}, "O5": {"Vzz_1e21_V_per_m2": 5.57, "asymmetry": 0.5, "isotope": "17O", "quadrupole_coupling_size_MHz": 3.45, "highest_NQR_line_MHz": 0.989}, "O6": {"Vzz_1e21_V_per_m2": -4.96, "asymmetry": 0.91, "isotope": "17O", "quadrupole_coupling_size_MHz": 3.07, "highest_NQR_line_MHz": 0.824}, "O7": {"Vzz_1e21_V_per_m2": 3.62, "asymmetry": 0.91, "isotope": "17O", "quadrupole_coupling_size_MHz": 2.24, "highest_NQR_line_MHz": 0.601}, "O8": {"Vzz_1e21_V_per_m2": 7.92, "asymmetry": 0.03, "isotope": "17O", "quadrupole_coupling_size_MHz": 4.9, "highest_NQR_line_MHz": 1.47}, "O9": {"Vzz_1e21_V_per_m2": 4.23, "asymmetry": 0.77, "isotope": "17O", "quadrupole_coupling_size_MHz": 2.62, "highest_NQR_line_MHz": 0.719}, "O10": {"Vzz_1e21_V_per_m2": 4.66, "asymmetry": 0.7, "isotope": "17O", "quadrupole_coupling_size_MHz": 2.88, "highest_NQR_line_MHz": 0.801}, "O11": {"Vzz_1e21_V_per_m2": 2.39, "asymmetry": 0.77, "isotope": "17O", "quadrupole_coupling_size_MHz": 1.48, "highest_NQR_line_MHz": 0.407}, "O12": {"Vzz_1e21_V_per_m2": -5.26, "asymmetry": 0.64, "isotope": "17O", "quadrupole_coupling_size_MHz": 3.26, "highest_NQR_line_MHz": 0.914}, "O13": {"Vzz_1e21_V_per_m2": 5.69, "asymmetry": 0.5, "isotope": "17O", "quadrupole_coupling_size_MHz": 3.52, "highest_NQR_line_MHz": 1.01}, "O14": {"Vzz_1e21_V_per_m2": 5.45, "asymmetry": 0.44, "isotope": "17O", "quadrupole_coupling_size_MHz": 3.38, "highest_NQR_line_MHz": 0.977}, "O15": {"Vzz_1e21_V_per_m2": 5.77, "asymmetry": 0.41, "isotope": "17O", "quadrupole_coupling_size_MHz": 3.57, "highest_NQR_line_MHz": 1.04}, "O16": {"Vzz_1e21_V_per_m2": 5.09, "asymmetry": 0.19, "isotope": "17O", "quadrupole_coupling_size_MHz": 3.15, "highest_NQR_line_MHz": 0.938}, "O17": {"Vzz_1e21_V_per_m2": 6.47, "asymmetry": 0.16, "isotope": "17O", "quadrupole_coupling_size_MHz": 4.01, "highest_NQR_line_MHz": 1.2}, "O18": {"Vzz_1e21_V_per_m2": 6.13, "asymmetry": 0.7, "isotope": "17O", "quadrupole_coupling_size_MHz": 3.8, "highest_NQR_line_MHz": 1.06}}}, "structure": {"cell": {"a": 12.288, "b": 6.74, "c": 17.427, "beta": 92.83}, "sites": [["Ca", "2a", 0, 0, 0], ["Ca", "2a", -0.0127, 0, 0.3707], ["Ca", "2a", 0.1755, 0, 0.8436], ["Ca", "2a", 0.3401, 0, 0.6737], ["Ca", "2a", 0.5052, 0, 0.5144], ["Ca", "2a", 0.8277, 0, 0.1608], ["Bi", "2a", 0.2984, 0, 0.2966], ["Bi", "2a", 0.3244, 0, 0.0483], ["Bi", "2a", 0.6772, 0, 0.9612], ["Bi", "2a", 0.6387, 0, 0.3462], ["Bi", "2a", 0.676, 0, 0.7183], ["Bi", "2a", 1.0113, 0, 0.6356], ["Bi", "4b", 0.0723, 0.2524, 0.1691], ["Bi", "4b", 0.2569, 0.2536, 0.5084], ["Bi", "4b", 0.4246, 0.243, 0.8371], ["O", "2a", 0.0007, 0, 0.2377], ["O", "2a", -0.002, 0, 0.7685], ["O", "2a", 0.1198, 0, 0.1031], ["O", "2a", 0.1915, 0, 0.5788], ["O", "2a", 0.3348, 0, 0.9257], ["O", "2a", 0.335, 0, 0.455], ["O", "2a", 0.5041, 0, 0.7419], ["O", "2a", 0.4627, 0, 0.2767], ["O", "2a", 0.6593, 0, 0.5942], ["O", "2a", 0.6619, 0, 0.0835], ["O", "2a", 0.8113, 0, 0.4064], ["O", "2a", 0.8673, 0, 0.9017], ["O", "4b", 0.0872, 0.2392, 0.9225], ["O", "4b", 0.0871, 0.2736, 0.4233], ["O", "4b", 0.2468, 0.2408, 0.2239], ["O", "4b", 0.2672, 0.2182, 0.7621], ["O", "4b", 0.4154, 0.256, 0.5888], ["O", "4b", 0.4202, 0.2586, 0.0796]], "relaxed_in": "r²SCAN", "starting_structure": "a calculated one from the Materials Project"}, "ground_state": {"method": "r²SCAN", "program": "dft", "energy_above_hull_meV_per_atom": 112, "magnetic_order": "none"}, "notes_on_the_results": {"notes": ["By Löwdin's projections, Bi1's p orbital along the axis of Vzz holds 0.70 electrons, and the two across it 0.56 each on average; Bi4's p orbital along the axis of Vzz holds 0.68 electrons, and the two across it 0.55 each on average; Bi7's p orbital along the axis of Vzz holds 0.64 electrons, and the two across it 0.55 each on average. These counts move charge from anions to cations, so they compare only between sites with like neighbours, and to about 0.03 electron. In our tests an imbalance of under 0.2 electron followed the gradient poorly.", "Where the asymmetry is near 1, Vzz's sign and axis say little.", "The remaining notes are on the crystal's structure and ground state.", "The crystal's relaxation moved far from the starting structure.", "The crystal lies 112 meV per atom above another structure of this formula, one from the Materials Project in space group C2/c.", "The ground state's band edges weren't searched for again with spin–orbit coupling, so its gap with that may be too wide.", "Without spin–orbit coupling, a wide gap in r²SCAN of an oxide of Bi is typically within about 10% of the measured edge of absorption."]}, "run_times": {"this_property": ["r²SCAN single point with electric field gradients (42 atoms, 60 k-points, 800 eV cutoff): 3.3 min on 16 vCPUs (Intel Xeon).", "r²SCAN single point (42 atoms, 60 k-points): 84 s on 16 vCPUs (Intel Xeon).", "Together these used 75 vCPU-minutes."]}}